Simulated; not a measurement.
{"formula": "ScNi2IrB", "space_group": "P4/mmm", "property": "electric field gradients and quadrupole couplings", "method": {"name": "r²SCAN", "program": "our DFT code", "known_error": "These runs use our DFT code's usual PAW data, as the ground state did."}, "notes": ["The gradients are for atoms at rest. Vzz is the tensor's principal value of largest size. A coupling is the size of eQVzz/h, for the isotope's tabulated quadrupole moment Q (Stone, IAEA, INDC(NDS)-0833, 2021).", "Spin–orbit coupling is left out, which can move the gradients at and beside Ir. In our tests it moved some heavy elements' by next to nothing, and Bi's in Bi₂Se₃ by over half.", "The gradients are those of the magnetic state, whose order, uneven filling of the orbitals or slight distortion can give a site a gradient or an asymmetry that the structure's symmetry forbids. Where it makes a site's atoms differ, the largest is given. An NQR line leaves out the hyperfine field of that order, which would split it."], "caution": "Some of these results are doubtful; see the notes after them.", "structure": {"cell": {"a": 3.929, "c": 4.06}, "sites": [["Sc", "1a", 0, 0, 0], ["Ni", "2e", 0, 0.5, 0.5], ["Ir", "1c", 0.5, 0.5, 0], ["B", "1d", 0.5, 0.5, 0.5]], "relaxed_in": "r²SCAN", "starting_structure": "a calculated one from the Alexandria database"}, "values": {"sites": {"Sc": {"Vzz_1e21_V_per_m2": 3.17, "asymmetry": 0.0, "isotope": "45Sc", "quadrupole_coupling_size_MHz": 16.8, "highest_NQR_line_MHz": 3.61}, "Ni": {"Vzz_1e21_V_per_m2": -2.11, "asymmetry": 0.31, "isotope": "61Ni", "quadrupole_coupling_size_MHz": 8.25, "highest_NQR_line_MHz": 4.19}, "Ir": {"Vzz_1e21_V_per_m2": -24.3, "asymmetry": 0.0, "Vzz_axis": "along c (towards a neighbouring B)", "isotope": "191Ir", "quadrupole_coupling_size_MHz": 479, "highest_NQR_line_MHz": 239}, "B": {"Vzz_1e21_V_per_m2": -0.46, "asymmetry": 0.0, "isotope": "11B", "quadrupole_coupling_size_MHz": 0.447, "highest_NQR_line_MHz": 0.224}}}, "ground_state": {"method": "r²SCAN", "program": "our DFT code", "energy_above_hull_meV_per_atom": 99, "magnetic_order": "antiferromagnetic"}, "notes_on_the_results": {"notes": ["By Löwdin's projections in our DFT code, Ir's d orbitals hold 8.02 electrons, and dxy + dx²−y² − (dxz + dyz)/2 − dz² is +0.43, with z along the axis of Vzz. These counts move charge from anions to cations, so they compare only between sites with like neighbours, and to about 0.03 electron. A positive imbalance makes Vzz more positive, but uneven p orbitals, which aren't counted, often outweigh it.", "The gradient at Ir is less sure than the known error says.", "The gradient at Ni is less sure than the known error says. In our repeats of gradients over 0.3 × 10²¹ V/m² that passed our other checks, our DFT code's and VASP's sizes differed by over a quarter at 17 of 48 sites of Ni, against 4% of the sites of most other elements.", "At Sc, Ni and B, a coarser mesh of k-points may change the gradient by up to a quarter, or by 0.04 × 10²¹ V/m² where it is small.", "The remaining notes are on the crystal's structure and ground state.", "Only some starts reach its moments, and DFT often gives such a metal moments that the real one lacks, so this one's may not be real."]}, "run_times": {"this_property": ["Our DFT code, r²SCAN single point with electric field gradients (5 atoms, 6,300 k-points, spin-polarised): 2.3 min on 4 vCPUs (Intel Xeon).", "Our DFT code, r²SCAN single point with electric field gradients on a coarser k-mesh as a check (5 atoms, 2,816 k-points, spin-polarised): 89 s on 4 vCPUs (Intel Xeon).", "Our DFT code, r²SCAN single point (5 atoms, 1,372 k-points, spin-polarised): 1.7 min on 4 vCPUs (Intel Xeon).", "Together these used 22 vCPU-minutes."]}}